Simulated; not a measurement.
{"material": "amorphous SiO₂/largely crystalline HfO₂ with an oxide layer of 50% Ba and 50% Y, at 3.6×10¹⁴ cations/cm²", "family": "thinner and thicker dipole layers between amorphous silica and largely crystalline hafnia", "design": {"dopant": "Y", "codopant": "Ba", "share": 50, "cations": 4}, "added_cations_1e14_per_cm2": {"Ba": 1.81, "Y": 1.81}, "method": "Learned potentials made this structure. NEP89 quenched the two films, and PET-MAD relaxed them, and then, with every mass set to 25 u, melted the middle of the stack at 5000 K, held it at 3200 K for 4.5 ps, cooled it to 1400 K in 9 ps and then to 100 K, and relaxed it. r²SCAN at 500 eV (PAW, Γ point, dipole correction) then relaxed it for up to 12 steps, towards 0.12 eV/Å. Atoms tagged 0 stayed where the potentials put them, and those tagged 2 moved as one body. The undoped stacks' and crystalline oxides' values were calculated beforehand in the DFT code, with the same PAW files. A threshold shift is the vacuum step of a blank, which is the same stack with a layer of HfO₂, less this stack's. The blank's layer has as many cations as this one. What HSE06 adds to the blank is taken from a blank with eight. No cell was tested for whether bonds still join the silica to the hafnia.", "check_against_measurements": "At this dose the method failed its check. With La, Al and Y, mean shifts from the blank were 0.165 V off, where predicting no shift gives 0.166, though the three came out in the measured order. From the stack with no layer, which wasn't the check's zero, they were 0.05 V off. The measured values were interpolated or scaled from other doses, and the other elements and quantities are unchecked at this one. No measured shift was compared for Ba. Measured with Y alone, in other stacks: −0.14 V for 0.1 nm of its oxide, and −0.22 V for 0.7 nm (Zheng et al., IEEE Transactions on Electron Devices, 2022).", "limits": "There is no silicon channel, gate metal or fixed charge, and the layer was put at the interface by hand. The potentials have no explicit long-range electrostatics. PET-MAD's energies favour large dipoles more than r²SCAN's do, so it probably exaggerates differences between layers. The slab's free faces can set its gap. The melt's height is fixed by an assumed volume for each oxide, which the added thickness mostly repeats.", "note": "This is one small glass. Its step scatters from glass to glass by 0.6 to 1.2 V, depending on the layer, so only the mean of many is a prediction. A state's shares are as the DFT code divides it among the atoms, and another division would give other shares.", "zero_of_the_shifts": "The blank only adds HfO₂ to HfO₂, which should shift nothing, yet its vacuum step lies 0.21 ± 0.05 V from that of the stack with no layer, for an unknown cause. So the zero of these shifts is unsure by about that much, and those from the blank were mostly more negative than the measured ones.", "threshold_shift_of_all_cells_V": {"mean": -0.535, "standard_error": 0.074, "cells": 128, "mean_from_the_stack_with_no_layer": -0.322}, "r2SCAN": {"vacuum_step_hafnia_less_silica_eV": -0.874, "slab_gap_eV": 4.47, "highest_filled_state_shares": {"O": 0.94, "Si": 0.01, "Hf": 0.03, "Ba": 0.0, "Y": 0.02}, "lowest_empty_state_shares": {"O": 0.42, "Si": 0.0, "Hf": 0.56, "Ba": 0.01, "Y": 0.01}, "threshold_shift_V": -0.355, "largest_force_left_eV_per_angstrom": 1.307, "dopants": {"Ba": {"effective_coordination_number": 6.16, "oxygen_bond_angstrom": 2.721, "share_of_its_oxygens_on_Si": 0.62, "share_of_its_oxygens_on_Hf": 0.62}, "Y": {"effective_coordination_number": 5.13, "oxygen_bond_angstrom": 2.27, "share_of_its_oxygens_on_Si": 0.27, "share_of_its_oxygens_on_Hf": 0.91}}, "Si_O_Si_bridges": 44, "oxygens_on_one_Si": 8, "O_O_bonds": 0}, "structure_from_the_learned_potentials": {"cell_angstrom": [10.5, 10.5, 28.0], "elements": "O Si Si O O O Si O O O O Si O Si Si O Si Si O O O Si Si O O O O O O O O O Si O O O Si Si O O O Si O O O O Si O Si O Si O O O O Si O O Si Si O O Si Si O O Si O Si O O O Hf O O Hf O O Hf O O O Hf Hf Hf O O Hf O O Hf O O Hf O O O Hf O O O O O O Hf Hf O O O O O O O O O O O Hf Hf O O O O O O Hf Hf O O Hf O O Hf Hf Hf O O O O Hf O Hf Hf Hf O Ba O O Y O O Y Ba", "tags": "110111100111101011111011101101111001010000000011000001100111110010010000122122112221122122111222111111122111211212221221112122122211222221111221111111111", "positions_angstrom": [[1.579, 2.813, 9.868], [1.575, 7.932, 9.4], [0.545, 3.571, 8.865], [0.361, 2.586, 12.246], [10.32, 4.565, 9.942], [8.238, 3.132, 12.047], [4.731, 2.088, 11.647], [4.433, 6.752, 5.278], [5.133, 9.379, 5.774], [9.255, 9.497, 10.673], [4.85, 5.504, 9.537], [9.894, 6.018, 10.536], [8.906, 0.702, 12.666], [8.955, 9.348, 6.915], [4.827, 9.818, 12.068], [5.259, 4.156, 5.334], [1.926, 7.582, 14.782], [9.487, 9.686, 12.282], [0.575, 9.912, 12.537], [5.089, 1.793, 10.084], [6.914, 5.524, 12.358], [8.358, 6.497, 8.168], [1.936, 9.164, 12.175], [5.516, 3.436, 12.117], [2.012, 4.527, 12.197], [4.256, 7.725, 7.716], [8.52, 6.434, 9.771], [9.805, 6.028, 12.119], [6.817, 6.023, 8.092], [5.364, 0.837, 12.508], [8.799, 8.561, 13.157], [5.5, 8.621, 12.834], [5.709, 0.4, 9.502], [9.848, 2.943, 7.891], [9.446, 10.3, 8.129], [3.257, 10.007, 12.471], [4.066, 5.213, 5.712], [1.794, 3.107, 11.494], [5.896, 3.523, 7.745], [5.955, 1.586, 5.819], [10.474, 4.151, 5.602], [6.244, 3.152, 6.199], [1.408, 8.662, 7.952], [2.59, 8.597, 5.711], [10.284, 9.016, 5.989], [8.441, 7.936, 7.489], [6.975, 4.073, 11.652], [9.535, 1.542, 10.248], [6.064, 0.06, 6.433], [7.864, 3.404, 6.012], [1.165, 8.214, 6.419], [2.559, 4.74, 5.265], [1.379, 4.453, 7.768], [7.311, 0.402, 9.634], [3.138, 2.232, 11.841], [1.242, 4.994, 6.216], [0.971, 6.608, 6.248], [2.627, 6.69, 9.416], [9.382, 2.017, 11.802], [8.899, 0.174, 9.613], [5.051, 9.734, 10.432], [6.976, 4.112, 10.032], [9.262, 3.897, 6.676], [3.867, 6.323, 8.505], [2.034, 8.921, 10.573], [5.434, 0.229, 7.932], [4.122, 8.143, 6.117], [0.269, 7.203, 9.883], [6.134, 4.733, 8.806], [9.126, 5.378, 7.318], [7.634, 10.082, 6.276], [3.843, 5.244, 7.311], [0.184, 2.258, 17.118], [5.571, 7.624, 20.919], [5.57, 10.348, 20.725], [9.087, 10.044, 18.514], [9.07, 7.624, 20.917], [7.322, 5.138, 22.68], [0.212, 7.466, 17.092], [7.318, 3.683, 19.029], [9.073, 10.347, 20.726], [0.32, 2.697, 22.73], [9.07, 3.845, 22.307], [9.086, 4.85, 18.593], [7.344, 2.273, 17.574], [3.82, 5.138, 22.68], [9.068, 2.373, 20.917], [4.01, 7.356, 17.14], [3.82, 7.946, 22.732], [7.32, 2.696, 22.735], [7.364, 7.384, 17.221], [0.244, 0.984, 19.058], [0.764, 6.455, 14.989], [9.072, 9.094, 22.309], [0.321, 7.946, 22.732], [0.321, 10.389, 22.682], [2.023, 7.834, 13.119], [2.061, 5.098, 18.69], [7.334, 6.191, 18.998], [0.464, 8.97, 18.492], [5.656, 8.646, 16.898], [7.327, 8.924, 18.753], [8.9, 4.912, 14.392], [0.319, 5.139, 22.68], [2.071, 3.844, 22.306], [8.259, 6.484, 13.576], [3.923, 6.29, 19.074], [5.79, 0.813, 16.978], [7.32, 10.387, 22.682], [1.978, 1.078, 17.099], [3.617, 3.838, 18.412], [9.072, 5.098, 20.722], [0.545, 3.761, 18.453], [2.071, 10.347, 20.725], [5.571, 5.098, 20.724], [5.571, 2.373, 20.92], [7.325, 0.932, 19.096], [5.571, 3.845, 22.307], [7.32, 6.509, 21.206], [2.091, 6.492, 17.288], [9.106, 6.162, 17.082], [0.243, 6.264, 19.072], [2.071, 2.373, 20.917], [9.003, 8.688, 16.907], [3.821, 2.697, 22.733], [3.82, 1.258, 21.208], [5.57, 4.794, 18.585], [7.321, 7.946, 22.734], [2.07, 5.098, 20.724], [2.071, 9.094, 22.308], [8.938, 3.424, 17.108], [3.619, 9.016, 18.309], [0.32, 6.508, 21.206], [5.571, 9.095, 22.309], [0.319, 1.258, 21.207], [2.07, 7.625, 20.916], [3.82, 10.388, 22.683], [0.933, 3.114, 15.548], [1.416, 8.696, 15.835], [2.021, 10.285, 18.619], [7.324, 7.277, 15.14], [7.32, 1.259, 21.208], [3.82, 6.509, 21.206], [5.587, 10.008, 18.517], [3.892, 0.96, 19.048], [6.977, 9.81, 14.749], [5.588, 6.11, 17.077], [3.473, 7.154, 15.126], [0.403, 4.514, 13.991], [8.985, 0.917, 17.001], [5.754, 3.397, 17.038], [3.942, 2.118, 17.181], [4.281, 6.203, 12.599]]}, "structure_after_r2SCAN": {"cell_angstrom": [10.5, 10.5, 28.0], "elements": "O Si Si O O O Si O O O O Si O Si Si O Si Si O O O Si Si O O O O O O O O O Si O O O Si Si O O O Si O O O O Si O Si O Si O O O O Si O O Si Si O O Si Si O O Si O Si O O O Hf O O Hf O O Hf O O O Hf Hf Hf O O Hf O O Hf O O Hf O O O Hf O O O O O O Hf Hf O O O O O O O O O O O Hf Hf O O O O O O Hf Hf O O Hf O O Hf Hf Hf O O O O Hf O Hf Hf Hf O Ba O O Y O O Y Ba", "tags": "110111100111101011111011101101111001010000000011000001100111110010010000122122112221122122111222111111122111211212221221112122122211222221111221111111111", "positions_angstrom": [[1.59, 2.848, 9.898], [1.556, 7.885, 9.349], [0.545, 3.571, 8.865], [0.466, 2.394, 12.32], [10.277, 4.521, 9.941], [8.307, 2.928, 11.912], [4.806, 2.075, 11.617], [4.433, 6.752, 5.278], [5.133, 9.379, 5.774], [9.207, 9.359, 10.672], [4.857, 5.494, 9.528], [9.885, 6.018, 10.428], [8.872, 0.569, 12.676], [8.955, 9.348, 6.915], [4.712, 9.809, 11.964], [5.259, 4.156, 5.334], [1.622, 7.299, 14.548], [9.442, 9.556, 12.283], [0.514, 9.904, 12.532], [5.152, 1.802, 10.056], [7.298, 5.344, 12.284], [8.358, 6.497, 8.168], [1.87, 9.19, 12.119], [5.647, 3.381, 12.099], [2.031, 4.395, 12.37], [4.256, 7.725, 7.716], [8.462, 6.415, 9.776], [9.984, 6.19, 11.984], [6.817, 6.023, 8.092], [5.36, 0.768, 12.455], [8.829, 8.403, 13.173], [5.274, 8.538, 12.7], [5.735, 0.396, 9.486], [9.848, 2.943, 7.891], [9.446, 10.3, 8.129], [3.162, 10.089, 12.387], [4.066, 5.213, 5.712], [1.819, 3.043, 11.532], [5.896, 3.523, 7.745], [5.955, 1.586, 5.819], [10.474, 4.151, 5.602], [6.244, 3.152, 6.199], [1.408, 8.662, 7.952], [2.59, 8.597, 5.711], [10.284, 9.016, 5.989], [8.441, 7.936, 7.489], [7.129, 3.937, 11.558], [9.669, 1.375, 10.285], [6.064, 0.06, 6.433], [7.864, 3.404, 6.012], [1.165, 8.214, 6.419], [2.559, 4.74, 5.265], [1.379, 4.453, 7.768], [7.334, 0.355, 9.657], [3.217, 2.222, 11.818], [1.242, 4.994, 6.216], [0.971, 6.608, 6.248], [2.642, 6.69, 9.426], [9.481, 1.856, 11.838], [8.92, 0.083, 9.636], [4.985, 9.741, 10.352], [7.019, 4.044, 9.956], [9.262, 3.897, 6.676], [3.867, 6.323, 8.505], [1.899, 8.892, 10.543], [5.434, 0.229, 7.932], [4.122, 8.143, 6.117], [0.209, 7.098, 9.556], [6.134, 4.733, 8.806], [9.126, 5.378, 7.318], [7.634, 10.082, 6.276], [3.843, 5.244, 7.311], [-0.352, 1.401, 16.843], [4.969, 6.739, 20.282], [4.968, 9.462, 20.088], [8.481, 9.219, 17.951], [8.469, 6.739, 20.28], [6.721, 4.253, 22.043], [-0.364, 6.623, 16.806], [6.706, 2.84, 18.391], [8.471, 9.462, 20.089], [-0.282, 1.812, 22.093], [8.469, 2.96, 21.67], [8.445, 4.009, 17.998], [6.733, 1.472, 16.951], [3.218, 4.253, 22.043], [8.467, 1.488, 20.28], [3.317, 6.57, 16.748], [3.218, 7.061, 22.095], [6.718, 1.811, 22.099], [6.7, 6.598, 16.63], [-0.315, 0.145, 18.421], [0.102, 6.654, 14.618], [8.47, 8.209, 21.672], [-0.281, 7.061, 22.095], [-0.28, 9.504, 22.046], [1.971, 7.9, 13.092], [1.454, 3.968, 17.959], [6.721, 5.346, 18.369], [-0.145, 8.138, 18.111], [4.943, 7.842, 16.329], [6.72, 8.116, 18.086], [9.408, 4.367, 14.076], [-0.282, 4.254, 22.043], [1.469, 2.959, 21.67], [8.709, 6.107, 13.579], [3.232, 5.365, 18.413], [5.187, 0.058, 16.38], [6.719, 9.502, 22.046], [1.314, 0.19, 16.443], [3.164, 2.877, 18.054], [8.47, 4.213, 20.086], [-0.232, 2.826, 18.239], [1.47, 9.462, 20.088], [4.969, 4.213, 20.087], [4.969, 1.488, 20.283], [6.734, 0.108, 18.464], [4.969, 2.96, 21.67], [6.718, 5.624, 20.57], [1.383, 5.403, 16.578], [8.52, 5.398, 16.528], [-0.322, 5.369, 18.455], [1.469, 1.488, 20.281], [8.526, 7.894, 16.378], [3.219, 1.812, 22.096], [3.218, 0.373, 20.571], [4.966, 3.962, 17.953], [6.719, 7.061, 22.097], [1.468, 4.213, 20.087], [1.469, 8.209, 21.671], [8.429, 2.591, 16.502], [3.164, 8.083, 18.126], [-0.282, 5.623, 20.569], [4.97, 8.21, 21.672], [-0.283, 0.373, 20.57], [1.468, 6.74, 20.279], [3.219, 9.503, 22.047], [1.252, 2.793, 16.035], [1.728, 8.037, 16.039], [1.532, 9.324, 17.912], [6.914, 6.628, 14.591], [6.718, 0.374, 20.572], [3.218, 5.624, 20.569], [4.961, 9.226, 17.914], [3.243, 0.089, 18.342], [6.867, 9.332, 14.503], [4.958, 5.339, 16.463], [2.812, 6.131, 14.692], [0.949, 4.284, 14.357], [8.422, 0.115, 16.453], [5.156, 2.639, 16.368], [3.245, 1.405, 16.509], [4.79, 6.024, 12.936]]}, "run_times": ["melt and quench of 2 cells with the learned potential PET-MAD, 64 runs (153 atoms): 1,870 to 5,090 s each on 4 vCPUs (AMD EPYC, Intel Xeon).", "r²SCAN relaxation, 128 runs (153 atoms): 103 to 1,250 s each on 16 vCPUs (AMD EPYC, Intel Xeon).", "HSE06 single point, 4 runs (153 atoms): 381 to 768 s each on 16 vCPUs (AMD EPYC, Intel Xeon)."]}